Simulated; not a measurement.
{"formula": "RbSnSbI6", "space_group": "P312", "property": "orbital make-up of the electronic states", "method": {"name": "r²SCAN+rVV10, with Löwdin's projections of the states", "program": "our DFT code", "known_error": "In our tests on 61 crystals, our DFT code and VASP agreed within 0.05 eV on a centre and 1 point on a share nine times in ten, but another choice of orbitals often changes a share by 10 to 60% of itself, and typically moves a centre by 0.1 eV, or by 0.3 for an early metal's d and 0.7 for a metal's p."}, "notes": ["Our DFT code projects the states on free atoms' orbitals, made orthogonal by Löwdin's method, and our own script averages over energy, so counts and shares are approximate.", "A shell's centre is the mean energy of the middle 80% of its filled states, over all its element's atoms, and its marks are the means around their 10% and 90% points. Its count includes its share of the bonds, so a formally empty shell has one too.", "Energies are from the valence-band top, and states are counted down to −17 eV. A shell may have gaps between its marks, so its centre is a mean and needn't be a level. Weight in a distant band can pull a mark far out, and the centre too.", "The shares of the highest filled and the lowest empty state are means over any states that are degenerate with them. Those within 0.3 eV can differ, since a flatter band nearby can outweigh that state.", "The rest of the states lies in shells that aren't named, such as most elements' outer s, or in no orbital, as between the atoms. Most metals' empty p shells aren't projected on, so their neighbours' counts and shares take in part of that weight.", "These states are calculated without spin–orbit coupling, which would split I 5p, Rb 4p, Sb 5p and Sn 5p.", "The remaining notes are on the crystal's structure and ground state.", "The gap of a halide in r²SCAN+rVV10 is typically 25 to 35% too narrow, by our tests.", "With spin–orbit coupling a gap in r²SCAN+rVV10 is usually too narrow, so it needn't be nearer the real one than the gap without."], "values": {"filled_shells": {"Rb 4p": {"electrons_per_atom": 6.0, "centre_eV": -10.45, "lower_mark_eV": -10.5, "upper_mark_eV": -10.4}, "Sn 5s": {"electrons_per_atom": 2.0, "centre_eV": -5.06, "lower_mark_eV": -7.5, "upper_mark_eV": -0.1}, "Sn 5p": {"electrons_per_atom": 1.7, "centre_eV": null, "lower_mark_eV": null, "upper_mark_eV": -2.0}, "Sb 5s": {"electrons_per_atom": 2.0, "centre_eV": -8.28, "lower_mark_eV": -12.3, "upper_mark_eV": -0.7}, "Sb 5p": {"electrons_per_atom": 2.4, "centre_eV": null, "lower_mark_eV": null, "upper_mark_eV": -2.9}, "I 5p": {"electrons_per_atom": 5.3, "centre_eV": -1.75, "lower_mark_eV": -3.6, "upper_mark_eV": -0.7}}, "shares_within_0.3_eV_of_the_valence_band_top_percent": {"I 5p": 75, "Sn 5s": 23, "the rest": 2}, "shares_within_0.3_eV_of_the_conduction_band_bottom_percent": {"Sb 5p": 51, "I 5p": 30, "Sn 5p": 9, "the rest": 10}, "shares_of_the_highest_filled_state_percent": {"I 5p": 75, "Sn 5s": 23, "the rest": 1}, "shares_of_the_lowest_empty_state_percent": {"Sb 5p": 43, "I 5p": 19, "Sn 5p": 17, "the rest": 21}}, "structure": {"cell": {"a": 7.959, "c": 7.62}, "sites": [["Rb", "1a", 0, 0, 0], ["Sn", "1d", "1/3", "2/3", 0.5], ["Sb", "1f", "2/3", "1/3", 0.5], ["I", "6l", 0.3796, 0.0128, 0.7389]], "relaxed_in": "r²SCAN+rVV10", "starting_structure": "a calculated one from the Alexandria database"}, "ground_state": {"method": "r²SCAN+rVV10", "program": "our DFT code", "energy_above_hull_meV_per_atom": 49, "magnetic_order": "none"}, "notes_on_the_results": {"notes": ["Part of Sn 5p lies far down, among the s bands, which pull its lower mark down to −11.4 eV, and can pull its centre too, which comes out at −3.50 eV, so neither is given as a value.", "Part of Sb 5p lies far down, among the s bands, which pull its lower mark down to −10.0 eV, and can pull its centre too, which comes out at −4.00 eV, so neither is given as a value.", "The highest energy at which Rb 4p holds most of the states is −10.42 eV, and the next band begins 1.55 eV above that."]}, "run_times": {"this_property": ["Our DFT code, r²SCAN+rVV10 single point with density of states (9 atoms, 4×4×4 k-mesh, 8×8×8 k-mesh for the density of states): 48 s on 16 vCPUs (Intel Xeon)."]}}